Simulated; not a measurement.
{"formula": "Y2ScCu", "space_group": "Pnma", "property": "magnetic ground state among collinear orders", "method": {"name": "r²SCAN", "program": "dft", "known_error": "On metals with no moment on V to Ni or in an f shell in our tests, it told rightly whether a magnet has a net moment or is an antiferromagnet in 4 of 7, gave moments to 7 of 18 that have no magnetic order, and made weak magnets' moments several times too large. Its competing phases and elements may have used any of our builds. Put on one zero, their energies agreed within 0.13 meV per atom in nine of ten, but about one magnetic run in fifty ended in another state."}, "structure": {"cell": {"a": 6.697, "b": 9.355, "c": 6.423}, "sites": [["Y", "8d", 0.2021, 0.0607, 0.1968], ["Sc", "4c", 0.0285, 0.25, 0.6282], ["Cu", "4c", 0.4194, 0.25, 0.4831]], "relaxed_in": "r²SCAN", "starting_structure": "a calculated one from the Alexandria database"}, "values": {"magnetic_order": "none", "kind_of_order_is_decided_in_this_method": true, "net_moment_μB_per_formula_unit": 0.0}, "ground_state": {"method": "r²SCAN", "program": "dft", "energy_above_hull_meV_per_atom": 45}, "notes_on_the_results": {"notes": ["No lower state came from starting with parallel or opposed spins."]}}